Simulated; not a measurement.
{"formula": "BaAg2SiSe3S", "space_group": "P1", "property": "band gap under pressure", "method": {"name": "r²SCAN+rVV10, from cells of slightly less and more volume with the shape and atoms relaxed, at 0 K", "program": "dft", "known_error": "In our tests of r²SCAN on nine mostly stiff crystals without moments, the gap's dE/d ln V was on average 1.0 eV from the measured one and its dE/dP 7 meV per GPa, though a soft crystal's error per GPa can be many times that."}, "notes": ["The remaining notes are on the crystal's structure and ground state.", "r²SCAN+rVV10 puts Cu's and Ag's filled d levels too high, so such a compound's gap is typically 0.6 to 1.1 eV too narrow, and can close."], "values": {"gap_slope_with_pressure_meV_per_GPa": -44.0, "gap_slope_with_log_volume_eV": 1.79, "least_direct_gap_slope_with_log_volume_eV": 1.84, "hydrostatic_bulk_modulus_GPa": 40.7}, "structure": {"cell": {"a": 6.339, "b": 6.43, "c": 6.42, "alpha": 112.78, "beta": 114.26, "gamma": 101.07}, "sites": [["Ag", "1a", 0, 0, 0], ["Ag", "1a", 0.3669, 0.3692, 0.9712], ["Ba", "1a", 0.1791, 0.6934, 0.476], ["Si", "1a", 0.6983, 0.1868, 0.4789], ["Se", "1a", 0.3526, 0.8413, 0.1019], ["Se", "1a", 0.6511, 0.5294, 0.4799], ["Se", "1a", 0.7193, 0.2191, 0.8541], ["S", "1a", 0.0312, 0.1668, 0.4844]], "relaxed_in": "r²SCAN+rVV10", "starting_structure": "a calculated one from the Open Quantum Materials Database"}, "ground_state": {"method": "r²SCAN+rVV10", "program": "dft", "energy_above_hull_meV_per_atom": 8, "band_gap_eV": 0.86, "magnetic_order": "none"}, "notes_on_the_results": {"notes": ["With 2% less and more volume (steps of 0.02 in ln V), and the shape and atoms relaxed, the pressure changes by +0.86 and −0.76 GPa, which is a bulk modulus of 40.7 GPa. Each 1% of volume changes a by 0.37%, b by 0.35% and c by 0.36%, and the angles too.", "The r²SCAN+rVV10 gap changes by −34 meV when squeezed and by +38 meV when stretched, so dE/d ln V is 1.79 eV and dE/dP is −44.0 meV per GPa.", "The least direct gap changes by −35 meV when squeezed and by +38 meV when stretched, so its dE/d ln V is 1.84 eV and its dE/dP is −45.1 meV per GPa."]}, "run_times": {"this_property": ["r²SCAN+rVV10 relaxation in a fixed cell, 11 runs (8 atoms, 6×6×6 k-mesh): from 18 s (1 step) to 61 s (6 steps) on 16 vCPUs (AMD EPYC), summing to 7.5 min.", "r²SCAN+rVV10 single point with band energies, 3 runs (8 atoms, 5×5×5 k-mesh): from 19 s (bands at 96 k-points) to 23 s (bands at 119 k-points) on 16 vCPUs (AMD EPYC), summing to 61 s.", "Together these used 2.3 vCPU-hours."]}}